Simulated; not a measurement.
{"formula": "CaZrO3", "space_group": "Pnma", "property": "electric field gradients and quadrupole couplings", "method": {"name": "r²SCAN", "program": "dft", "known_error": "In our tests on 74 crystals, 83 quadrupole couplings of various elements lay typically 10% from the measured ones, and within 25% four times in five, though small ones can be far off."}, "notes": ["The gradients are for atoms at rest. Vzz is the tensor's principal value of largest size. A coupling is the size of eQVzz/h, for the isotope's tabulated quadrupole moment Q (Stone, IAEA, INDC(NDS)-0833, 2021). A site's number counts its element's sites in the structure's order.", "The remaining notes are on the crystal's structure and ground state.", "A crystal with this formula and space group has been made, but this one began from another, predicted structure, and needn't have the same arrangement of atoms.", "The gap in r²SCAN is typically 20 to 30% too narrow, by our tests."], "caution": "Some of these results are doubtful; see the notes after them.", "values": {"sites": {"Ca": {"Vzz_1e21_V_per_m2": 2.82, "asymmetry": 0.86, "isotope": "43Ca", "quadrupole_coupling_size_MHz": 2.78, "highest_NQR_line_MHz": 0.548}, "Zr": {"Vzz_1e21_V_per_m2": 5.07, "asymmetry": 0.49, "isotope": "91Zr", "quadrupole_coupling_size_MHz": 21.6, "highest_NQR_line_MHz": 6.2}, "O1": {"Vzz_1e21_V_per_m2": 0.89, "asymmetry": 0.67, "Vzz_axis": "at 58° to its shortest bond (to Zr)", "isotope": "17O", "quadrupole_coupling_size_MHz": 0.549, "highest_NQR_line_MHz": 0.153}, "O2": {"Vzz_1e21_V_per_m2": -2.23, "asymmetry": 0.86, "Vzz_axis": "at 73° to its shortest bond (to Zr)", "isotope": "17O", "quadrupole_coupling_size_MHz": 1.38, "highest_NQR_line_MHz": 0.373}, "O3": {"Vzz_1e21_V_per_m2": -1.68, "asymmetry": 0.54, "Vzz_axis": "at 86° to its shortest bond (to Zr)", "isotope": "17O", "quadrupole_coupling_size_MHz": 1.04, "highest_NQR_line_MHz": 0.297}}}, "structure": {"cell": {"a": 5.883, "b": 3.258, "c": 12.562}, "sites": [["Ca", "4c", 0.1551, 0.25, 0.204], ["Zr", "4c", 0.2581, 0.25, 0.9523], ["O", "4c", 0.0226, 0.25, 0.4089], ["O", "4c", 0.1565, 0.25, 0.7975], ["O", "4c", 0.3666, 0.25, 0.5483]], "relaxed_in": "r²SCAN", "starting_structure": "a calculated one from the Alexandria database"}, "ground_state": {"method": "r²SCAN", "program": "dft", "energy_above_hull_meV_per_atom": 59, "magnetic_order": "none"}, "notes_on_the_results": {"notes": ["By Löwdin's projections, O1's p orbital along the axis of Vzz holds 1.66 electrons, and the two across it 1.68 each on average; O2's p orbital along the axis of Vzz holds 1.70 electrons, and the two across it 1.65 each on average; O3's p orbital along the axis of Vzz holds 1.70 electrons, and the two across it 1.66 each on average. These counts move charge from anions to cations, so they compare only between sites with like neighbours, and to about 0.03 electron. In our tests an imbalance of under 0.2 electron followed the gradient poorly.", "Where the asymmetry is near 1, Vzz's sign and axis say little.", "The remaining notes are on the crystal's structure and ground state.", "The crystal lies 59 meV per atom above another structure of this formula, a measured one (COD 1532747) in space group Pnma too but with its atoms arranged differently."]}, "run_times": {"this_property": ["r²SCAN single point with electric field gradients (20 atoms, 160 k-points): 26 s on 4 vCPUs (Intel Xeon).", "r²SCAN single point (20 atoms, 160 k-points): 34 s on 4 vCPUs (Intel Xeon).", "Together these used 4.0 vCPU-minutes."]}}